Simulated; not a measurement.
{"formula": "Tl2TaBr4Cl2", "space_group": "C2/m", "property": "refractive index and optical absorption", "method": {"name": "r²SCAN+rVV10 by independent particles, moved to HSE06's gap, without excitons, local fields, phonons or spin–orbit coupling", "program": "dft", "known_error": "We have no test on magnets, and in our tests on 54 other crystals with direct gaps over 1.2 eV, it missed the refractive index measured below the gap by 3% on average."}, "notes": ["Spin–orbit coupling, which is left out, may change the gap and this spectrum.", "The onsets share the error of HSE06's gap. In our one test on a magnet of a 4d or 5d metal HSE06's gap was about 2 eV wider than the measured one, and in 44 magnetic insulators of 3d metals it missed by 0.7 eV on average.", "The remaining notes are on the crystal's structure and ground state.", "Without a U, the gap in r²SCAN+rVV10 of a compound with moments on an open d shell can be several times too narrow.", "The magnetic orders were compared without spin–orbit coupling, which is strong on Ta, and can change which is lowest.", "r²SCAN+rVV10 can choose the wrong magnetic order, or give one to a crystal that really has none."], "caution": "Some of these results are doubtful; see the notes after them.", "structure": {"cell": {"a": 11.812, "b": 7.422, "c": 5.995, "beta": 94.76}, "sites": [["Tl", "4i", 0.3494, 0, 0.7439], ["Ta", "2a", 0, 0, 0], ["Br", "8j", 0.1061, 0.2508, 0.7981], ["Cl", "4i", 0.1445, 0, 0.2918]], "relaxed_in": "r²SCAN+rVV10", "starting_structure": "a calculated one from the Alexandria database"}, "values": {"refractive_index_at_long_wavelengths": 2.19, "electronic_permittivity": 4.78, "refractive_index_at_589_nm": 2.24, "refractive_index_at_589_nm_by_polarisation": {"at 8° from c": 2.1, "nearly perpendicular to the bc plane": 2.27, "along b": 2.35}, "birefringence_at_long_wavelengths": 0.031, "birefringence_at_589_nm": 0.25, "abbe_number": null, "onset_of_direct_absorption_at_1_per_μm_eV": 1.64, "onset_above_band_gap_eV": 0.16, "onset_of_direct_absorption_at_10_per_μm_eV": 2.56, "direct_absorption_at_589_nm_per_μm": 0.66, "efficiency_of_an_ideal_solar_cell_0.5_μm_thick_by_direct_absorption_percent": 14.3}, "ground_state": {"method": "r²SCAN+rVV10", "program": "dft", "energy_above_hull_meV_per_atom": 19, "magnetic_order": "antiferromagnetic"}, "notes_on_the_results": {"notes": ["Every transition is moved up by 0.86 eV, which makes the least direct gap 1.56 eV, as in HSE06. The band gap in HSE06 is 1.47 eV, and without phonons nothing is absorbed between the two.", "The transition across r²SCAN+rVV10's least direct gap is forbidden or nearly so: its Kane energy 2|p|²/m is under 0.01 eV. No transition at that point up to 3.0 eV higher has a mean Kane energy of 1 eV.", "Some polarisation reaches 1 per μm at 1.62 eV, and each has done so by 2.06 eV. But they don't all reach it at once until 3.53 eV.", "Up to 9 eV, the mean ε₂, smoothed by 0.1 eV, has peaks of 0.78 at 1.8 eV, 0.99 at 2.6 eV, 4.4 at 4.5 eV and 7.2 at 6.5 eV.", "Light of 589 nm lies above the direct gap, so the index there is the real part of a complex one, which we haven't tested and which can change fast with the wavelength. The mean index rises by 0.6159 from 656 to 486 nm, for an Abbe number of 2.0, which doesn't count, since the crystal absorbs at or near those wavelengths.", "Sunlight (AM1.5G) offers 29.9 mA/cm² above the band gap of 1.47 eV, of which a film 500 nm thick on a mirror, with no reflection at its front, absorbs 13.5 by direct transitions. With only the radiative loss of a perfect absorber with that gap, a film's efficiency would be 14.3%. That is as uncertain as the absorption near the edge.", "The shift exceeds the gap that it corrects, so the strength of the absorption near the edge is uncertain. Where that absorption is strong, the index is uncertain too, even at long wavelengths. In a magnet one shift for all transitions is crude, and those within an ion's own shell, which colour many such crystals, are missing. Its magnetic order, with its orbitals, has less symmetry than the given structure, and so adds to any difference between polarisations. Domains, or warmth, would average that part out. With Tl, spin–orbit coupling could lower the edge by anything from almost nothing to about 1.2 eV, and no value from this spectrum is corrected for that. If p, d or f levels of Tl form a band edge, spin–orbit coupling mixes them, which can brighten a weak or forbidden transition, though not one that parity forbids, and can shrink the spread between polarisations.", "The remaining notes are on the crystal's structure and ground state.", "The crystal's strongest bonds, judged by their lengths, formed layers before its relaxation, and now form a three-dimensional network."]}, "run_times": {"this_property": ["HSE06 single point with band energies (18 atoms, 18 k-points, bands at 7 k-points, spin-polarised): 58 s on 32 vCPUs (Intel Xeon).", "r²SCAN+rVV10 single point with independent-particle optics (18 atoms, 120 k-points, 60-point k-mesh for the optics, 184 bands, k·p interpolation between the k-points, spin-polarised): 2.5 min on 16 vCPUs (Intel Xeon).", "r²SCAN+rVV10 single point with independent-particle optics (18 atoms, 120 k-points, 1 k-point for the optics, 39 empty bands, spin-polarised): 91 s on 16 vCPUs (Intel Xeon).", "Together these used 95 vCPU-minutes."]}}